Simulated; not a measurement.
{"formula": "TiPt6Sb", "space_group": "P4/mmm", "property": "optical response and colour of a metal", "method": {"name": "r²SCAN", "program": "dft", "known_error": "In our tests on 21 metals, its reflectance near 633 nm missed the measured one by 4 percentage points in the median, but by 19 to 28 in copper, TiN and AuAl₂, and in an earlier test by 38 in VN."}, "notes": ["The spectrum is that of independent particles, without local fields or spin–orbit coupling. The free electrons' damping isn't calculated, but taken as 0.1 eV. The transitions between bands are smeared by 0.1 eV, and their lifetimes, which would smooth peaks and dips, are left out.", "A reflectance is a flat surface's at normal incidence, and the colour is that of its mirror reflection in daylight. They and ε are means over polarisations. The film is free-standing and has that mean ε, and the sunlight is AM1.5G. The sphere is far smaller than the wavelength, and a value for a range is a mean over photon energy.", "The lowest plasmon is taken as the first energy at which ε₁ rises through zero with an ε₂ under 2, or under 5 if that zero is sharp. The strongest peak of energy loss can lie far higher. Over 8 eV ε₁ often grazes zero, so the plasmon can be many eV wide, and another zero could have counted. Its energy hasn't been tested against measurement."], "structure": {"cell": {"a": 3.968, "c": 8.071}, "sites": [["Ti", "1a", 0, 0, 0], ["Pt", "1c", 0.5, 0.5, 0], ["Pt", "1d", 0.5, 0.5, 0.5], ["Pt", "4i", 0, 0.5, 0.2351], ["Sb", "1b", 0, 0, 0.5]], "relaxed_in": "r²SCAN", "starting_structure": "a calculated one from the Alexandria database"}, "values": {"unscreened_plasma_energy_of_free_electrons_eV": 2.78, "least_unscreened_plasma_energy_over_polarisations_eV": 2.65, "polarisation_of_plasmon_and_onset": "none, as they are those of the mean ε", "lowest_plasmon_eV": 12.98, "interband_onset_eV": null, "reflectance_percent": {"450 nm": 61, "550 nm": 59, "633 nm": 58, "650 nm": 58}, "permittivity_at_633_nm": {"ε1": 13, "ε2": 33}, "interband_ε2": {"0.5 eV": 39, "0.75 eV": 29, "1 eV": 31, "1.25 eV": 31, "1.5 eV": 34, "2 eV": 33, "3 eV": 24, "5 eV": 7.8}, "colour_CIELAB": {"L*": 81, "a*": 0, "b*": -2, "C*": 2}, "sunlight_absorbed_by_an_opaque_piece_percent": 42, "daylight_through_a_10_nm_film_percent": 12, "width_of_hyperbolic_range_eV": 0.0, "absorption_of_a_small_sphere_in_water_um2_per_um3": {"400 to 700 nm": 8.1, "700 to 1350 nm": 2.9}, "mean_interband_ε2_from_800_to_2500_nm": 32}, "ground_state": {"method": "r²SCAN", "program": "dft", "energy_above_hull_meV_per_atom": 80, "magnetic_order": "none"}, "notes_on_the_results": {"notes": ["The free electrons' plasma energy is 2.78 eV (2.8 across c and 2.6 along c). The mean ε₁ first rises through zero at 0.51 eV, but with an ε₂ of 45 that is too damped to count as a plasmon. The lowest zero that is sharp, or has little loss, is the plasmon at 12.98 eV.", "The mean ε₂ of the transitions between bands is already over 1 at 0.3 eV, the lowest energy that is looked at, so no onset is given. A clear window, in which it stays under 1 just above the plasmon, is looked for only where the plasmon lies under 5 eV.", "At 633 nm, depending on the polarisation, it reflects 59% across c and 55% along c, a contrast of 4 points.", "The absorption of a small sphere of it in water has no strong, clear peak between 0.5 and 5 eV, but rises to 66 μm² per μm³ by 5 eV. The sphere's plasmon needs ε₁ near −3.5 and a small ε₂.", "From 2.58 eV to 2.77 eV, ε₁ is negative for one polarisation and positive for another, and that is the widest of several such stretches. But to count as hyperbolic it has to be larger in size than ε₂ in both, and no such range is 0.05 eV wide. Within that stretch it comes nearest at 2.69 eV, where ε is −2.5 + 31i across c and 2.5 + 30i along c."]}, "run_times": {"this_property": ["r²SCAN single point with independent-particle optics (8 atoms, 486 k-points, 143 bands, k·p interpolation between the k-points): 73 s on 4 vCPUs (AMD EPYC)."]}}